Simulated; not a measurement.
{"material": "Gd on ZnS(110)", "family": "semiconductors under one contact", "design": {"semiconductor": "ZnS", "face": "(110)", "contact": "Gd"}, "name": "Gd on ZnS(110)", "semiconductor": "ZnS", "semiconductor_face": "(110)", "contact": "Gd", "contact_structure": "hcp", "contact_space_group": "P6_3/mmc", "spin": "none, so any magnetic order is left out", "terminating_element": null, "segregated_element": null, "method": "Periodic cells of alternating semiconductor and contact, each with two interfaces and its own orientation of the contact, which takes the strain. The learned potential PET-MAD chose each cell's endings and arrangement. Our DFT code then relaxed all but the semiconductor's middle in r²SCAN (PAW, 480 eV). A barrier joins r²SCAN's Fermi level to the bulk's HSE06 band edges through the electrostatic potential in that middle, with spin–orbit coupling in the valence edge. It and the interface energy are means of the cell's two interfaces. The interface energy is against the bulk semiconductor and the strained contact, whose strain energy is the learned potential's, at the chemical potentials given, which are in the middle of any range that is left free, and against the pure element for any added atoms. That with no reservoir has each cell at the potentials that favour it least, of those that the two crystals allow. A relaxation has settled once its forces are under 0.12 eV/Å and the next step promises under 0.03 eV, or once they are under 0.35 eV/Å and two steps have gained under 0.03 eV.", "check_against_measurements": {"summary": "The calculated electron barriers were compared with 84 published values, for cleanly laid metals and a few silicides on 16 semiconductors, and their difference between two semiconductors under one contact was 0.42 eV off (root mean square), or 0.38 eV without two partly finished cases. Diamond, SiC, GaN and ZnO were then set aside, as their barriers had been 0.6 to 1.2 eV off in separate checks of changing the contact, and on the other eleven it was 0.30 eV off, against 0.58 eV for predicting none, with barriers that were 0.16 eV too low on average, and nearly 0.4 eV on ZnS, ZnTe and CdTe. The difference between two contacts on one III–V crystal was worse than predicting none, and so was that between two nitrides or other such compounds on Si or Ge. On Ge, counting a later comparison, six of the seven contacts that were calculated under 0.35 eV measure 0.49 to 0.60. The ordered alloys, InAs, GaSb, AlSb, AlP, BP, BAs, BeTe, CdSe, the polar faces of CdS, compound contacts on any of these but Si and Ge, hole barriers, interface energies and the effect of changing the face are unchecked.", "properties": {"electron barrier": {"bar": "missed, with an error in a change of 0.42 eV, against a bar of 0.40 and 1.50 for predicting no change, once two partly finished cases are counted", "least_change_taken_as_resolved": "0.45 eV"}}, "failed": {"a barrier's change between two contacts on one III–V crystal": "an error in a change of 0.22 eV, against a bar of 0.40 and 0.17 for predicting no change", "a barrier's change between two nitrides or other such compounds on Si or Ge": "an error in a change of 0.36 eV, against a bar of 0.40 and 0.26 for predicting no change"}}, "known_limit": "Where our DFT code holds a lanthanide's 4f shell in the core, it uses pslibrary's PAW files with an added f projector. That projector was set by agreement with VASP, so a repeat in VASP isn't wholly independent.", "notes": ["the 4f electrons of Gd are held in the core, as for a trivalent atom", "every interface is clean and at 0 K; the search lets the outer 3 to 4 Å of each crystal mix, which for a reactive metal can take up most or all of the contact, as that may be only 11 Å thick", "the search is short and can miss the lowest arrangement, and the barriers have no image lowering or band bending", "the k-mesh is shifted to leave out the zone's centre, so states at a band's very edge aren't sampled; a negative barrier means that the Fermi level lies in the band, and its size is rough", "VASP supplied the band edges' small steps from the k-mesh to the true extrema, and the spin–orbit shift", "the learned potential was given Y in place of Gd"], "caution": "Some of these results are doubtful; see the notes after them.", "electron_barrier_eV": 0.65, "hole_barrier_eV": 2.71, "hse06_band_gap_eV": 3.36, "interface_energy_J_per_m2": -4.33, "interface_energy_with_no_reservoir_J_per_m2": -2.98, "values_are": "means over the cells", "cells_without_a_result": 0, "barrier_standard_error_eV": 0.14, "barrier_standard_error_is": "from the 0.14 eV by which such a contact's cells usually scatter", "chemical_potentials_against_the_elements_eV": {"Zn": -0.98, "S": -0.98, "Gd": 0.0}, "cells": [{"contact_face": "(10-10)", "contact_strains_percent": [3.8, -5.1], "area_angstrom2": 41.1, "formula": "Gd19S29Zn22", "electron_barrier_eV": 0.65, "hole_barrier_eV": 2.71, "interface_energy_J_per_m2": -4.33, "rough_electron_barriers_at_the_semiconductors_upper_and_lower_faces_from_the_field_in_its_middle_eV": [0.52, 0.79], "depth_of_the_deepest_atom_whose_bonding_differs_from_the_bulks_angstrom": 3.9, "k_mesh": [4, 4, 1], "largest_force_eV_per_angstrom": 0.073, "relaxation_settled": true, "thickest_mixed_layer_angstrom": 6.1, "contact_atoms": 19, "contact_atoms_over_3.6_angstrom_from_the_semiconductors": 2, "structure_from_the_learned_potential": {"lattice_angstrom": [[3.81, 5.388, 0.0], [-3.81, 5.388, 0.0], [-1.881, -1.039, 38.543]], "species": ["S", "Zn", "S", "Gd", "Gd", "Gd", "Gd", "S", "S", "Gd", "S", "Gd", "Zn", "S", "Zn", "Zn", "S", "S", "S", "Zn", "Zn", "S", "S", "Zn", "Zn", "S", "S", "Zn", "Zn", "S", "S", "Zn", "Zn", "S", "S", "Zn", "Zn", "S", "S", "Zn", "Zn", "S", "S", "Zn", "Zn", "S", "S", "Zn", "Zn", "Zn", "Zn", "S", "S", "Gd", "S", "S", "Gd", "Gd", "S", "S", "Gd", "Gd", "Gd", "Gd", "Gd", "Gd", "Gd", "Gd", "Gd", "Gd"], "cartesian_positions_angstrom": [[0.012, 4.939, -15.883], [1.882, 7.631, -14.141], [-1.898, 7.633, -14.094], [-1.979, 4.968, -14.052], [1.983, 4.907, -14.039], [0.015, 2.183, -12.114], [-0.021, 7.705, -12.058], [-0.005, 4.945, -12.049], [1.97, 7.621, -10.144], [-1.939, 4.905, -10.072], [-1.98, 7.619, -10.14], [1.919, 4.898, -10.064], [-0.007, 6.424, -8.506], [0.002, 9.748, -7.874], [1.802, 8.06, -7.625], [-1.785, 8.051, -7.611], [0.011, 3.91, -7.638], [-1.875, 6.72, -5.707], [1.878, 6.728, -5.721], [-3.81, 5.412, -5.717], [0.002, 5.314, -5.714], [0.0, 9.429, -3.81], [0.0, 4.041, -3.81], [1.905, 2.694, -3.81], [1.905, 8.082, -3.81], [-1.905, 6.735, -1.905], [1.905, 6.735, -1.905], [0.0, 0.0, -1.905], [0.0, 5.388, -1.905], [0.0, 9.429, 0.0], [0.0, 4.041, 0.0], [-1.905, 8.082, 0.0], [-1.905, 2.694, 0.0], [-1.905, 6.735, 1.905], [1.905, 6.735, 1.905], [-3.81, 5.388, 1.905], [0.0, 5.388, 1.905], [0.0, 9.429, 3.81], [0.0, 4.041, 3.81], [1.905, 2.694, 3.81], [-1.905, 2.694, 3.81], [-1.89, 6.737, 5.721], [1.89, 6.737, 5.721], [-3.81, 5.403, 5.721], [0.0, 5.38, 5.7], [-0.0, 3.928, 7.55], [0.0, 9.515, 7.693], [1.834, 8.077, 7.621], [-1.833, 8.078, 7.62], [0.002, 5.256, 9.344], [0.002, 10.889, 9.604], [1.838, 6.786, 9.57], [-1.835, 6.786, 9.569], [0.001, 7.223, 11.47], [-0.002, 4.568, 11.7], [-0.004, 9.876, 11.717], [1.856, 4.07, 13.61], [-1.862, 4.066, 13.6], [-0.003, 7.673, 14.288], [-0.002, 2.333, 14.432], [1.902, 6.613, 15.997], [-1.908, 6.579, 15.988], [-0.047, 9.249, 16.886], [0.04, 3.856, 16.91], [-0.013, 6.593, 19.045], [-0.007, 1.193, 19.081], [1.897, 3.9, 20.098], [-1.927, 3.892, 19.966], [-1.929, 6.555, 22.411], [1.96, 6.63, 22.428]]}, "structure_relaxed_in_r2scan": {"lattice_angstrom": [[3.81, 5.388, 0.0], [-3.81, 5.388, 0.0], [-0.457, -1.063, 38.518]], "species": ["S", "Zn", "S", "Gd", "Gd", "Gd", "Gd", "S", "S", "Gd", "S", "Gd", "Zn", "S", "Zn", "Zn", "S", "S", "S", "Zn", "Zn", "S", "S", "Zn", "Zn", "S", "S", "Zn", "Zn", "S", "S", "Zn", "Zn", "S", "S", "Zn", "Zn", "S", "S", "Zn", "Zn", "S", "S", "Zn", "Zn", "S", "S", "Zn", "Zn", "Zn", "Zn", "S", "S", "Gd", "S", "S", "Gd", "Gd", "S", "S", "Gd", "Gd", "Gd", "Gd", "Gd", "Gd", "Gd", "Gd", "Gd", "Gd"], "cartesian_positions_angstrom": [[0.098, 4.83, -16.1], [1.924, 7.521, -14.166], [-1.83, 7.525, -14.114], [-1.794, 4.9, -14.094], [1.951, 4.756, -14.049], [0.088, 2.093, -12.123], [-0.012, 7.524, -12.027], [0.047, 4.803, -12.057], [2.039, 7.494, -10.102], [-1.848, 4.755, -10.062], [-1.986, 7.488, -10.048], [1.858, 4.772, -9.985], [0.002, 6.646, -8.834], [0.033, 9.729, -7.825], [1.8, 7.969, -7.603], [-1.746, 8.032, -7.548], [0.016, 3.861, -7.67], [-1.852, 6.699, -5.666], [1.892, 6.697, -5.664], [-3.791, 5.416, -5.728], [0.02, 5.285, -5.804], [0.0, 9.429, -3.81], [0.0, 4.041, -3.81], [1.905, 2.694, -3.81], [1.905, 8.082, -3.81], [-1.905, 6.735, -1.905], [1.905, 6.735, -1.905], [0.0, 0.0, -1.905], [0.0, 5.388, -1.905], [0.0, 9.429, 0.0], [0.0, 4.041, 0.0], [-1.905, 8.082, 0.0], [-1.905, 2.694, 0.0], [-1.905, 6.735, 1.905], [1.905, 6.735, 1.905], [-3.81, 5.388, 1.905], [0.0, 5.388, 1.905], [0.0, 9.429, 3.81], [0.0, 4.041, 3.81], [1.905, 2.694, 3.81], [-1.905, 2.694, 3.81], [-1.92, 6.742, 5.715], [1.861, 6.744, 5.718], [-3.84, 5.403, 5.721], [-0.028, 5.391, 5.694], [-0.055, 3.952, 7.539], [-0.059, 9.529, 7.684], [1.775, 8.092, 7.622], [-1.888, 8.09, 7.619], [-0.082, 5.241, 9.366], [-0.092, 10.92, 9.622], [1.746, 6.801, 9.537], [-1.925, 6.789, 9.526], [-0.105, 7.285, 11.494], [-0.14, 4.58, 11.648], [-0.175, 9.964, 11.707], [1.687, 4.123, 13.663], [-2.012, 4.091, 13.601], [-0.185, 7.719, 14.27], [-0.192, 2.337, 14.394], [1.675, 6.516, 15.956], [-2.109, 6.435, 15.882], [-0.288, 9.11, 16.956], [-0.15, 3.675, 16.994], [-0.315, 6.48, 18.896], [-0.264, 1.041, 18.941], [1.569, 3.837, 20.404], [-2.21, 3.701, 20.344], [-0.473, 6.503, 22.334], [3.485, 6.41, 22.361]]}}], "notes_on_the_results": {"notes": ["in cell 1 the two interfaces together are rich in the semiconductor's anions, as the search could choose among a face's endings and add atoms; a real contact with fewer to draw on could have another barrier", "in its cell the two crystals have mixed, so the interface isn't abrupt: the barrier there is that of the mixed layer found, and not of the contact's own crystal and face, and the interface energy includes the heat of that reaction, as far as this thin cell and short search let it go", "the search could add or remove atoms at the chemical potentials given, as if from a reservoir, and the interface energy includes what that gained; had the two crystals been their only source, with pure elements left over, the same cells would give −2.98 J/m², or less if those elements reacted in turn", "the calculated gap is 0.2 to 0.4 eV narrower than the measured one"]}, "run_times": ["structure search with the learned potential PET-MAD, 5 runs (70 to 198 atoms): 229 to 552 s each on 16 vCPUs (AMD EPYC, Intel Xeon).", "r²SCAN relaxation in our DFT code (70 atoms): 297 s on 16 vCPUs (Intel Xeon).", "r²SCAN single point in our DFT code (70 atoms): 258 s on 16 vCPUs (AMD EPYC)."]}